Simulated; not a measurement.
{"fragment": "Ta(NH3)Br4", "formula": "TaH3NBr4", "face": "ε-TaN(10-11)", "about": "Part of a network of reactions for the thermal atomic layer deposition of TaN on itself. The slab was cut from the crystal at rev-vdW-DF2's lattice (a = 5.210, c = 2.913 Å), and is 9.2 Å thick, with its lowest 58% of atoms held and N outermost. In rev-vdW-DF2 it had the lowest surface energy of 12 endings with the film's own formula, of 4 low-index faces that aren't polar, each in its smallest cell. In rev-vdW-DF2's tests of this slab with Cl, CO and an adatom, a finer k-mesh than the energies' moved an energy of adsorption by up to 0.02 eV (0.7%), a wider cell (where the site was the same) by 0.006 eV (0.3%), and more held layers by 0.03 eV (1.1%), where the percentages are of those energies' mean size. Vibrations are taken on a rigid slab, so by the reduced mass the stretch of a bond to one of its N, other than H's, can be a quarter or more too low. The film is taken to be this form of the crystal, though it may grow in another, or be amorphous.", "method": "Plane-wave PAW DFT. rev-vdW-DF2 made the structures and vibrations, from starts that learned potentials proposed, and r²SCAN+rVV10, optB88-vdW and RPBE are single points on those structures. optB88-vdW is close kin to rev-vdW-DF2, so their agreement shows little, and RPBE has no dispersion, so it binds large fragments too weakly. A star marks what is adsorbed. Each fragment is alone in its cell on a clean face, where a film that grows is crowded and rough. Energies are electronic, with no zero-point energy unless they say so. The slab is Ta48N48, with its lowest 56 atoms held, in a cell of 1.12 nm² by 27.5 Å, with a dipole correction. Its k-mesh is 2×2 shifted for structures and 3×3 shifted for energies, which are extrapolated from a Gaussian smearing of 0.2 eV. Each energy had a search for lower electronic states. rev-vdW-DF2's also tested for a magnet, and the other methods have spin only where it found one. Free molecules and solids were relaxed in rev-vdW-DF2 too, in cells and meshes of their own, and each method has one cutoff for them and the slab. Atoms count as bonded within 1.22 times the sum of their covalent radii plus 0.1 Å, and hollows of different stacking aren't told apart. Wavenumbers are with the slab held still, so by the reduced mass the stretch of a bond to one of its atoms is too low, by up to about half where that atom is much the lighter.", "search": "The learned potential PET-MAD relaxed 112 starts, which were made by docking it at random sites. It then tried 96 changes to the lowest. Another learned potential relaxed 144 more starts. DFT relaxed 3 of the proposed structures.", "known_errors": ["Against 9 binding energies of H, O and small molecules on Ru, Rh and Ir, derived from measurements, the mean absolute error was 0.33 eV (29% of the mean size) in rev-vdW-DF2, 0.49 (43%) in r²SCAN+rVV10, 0.33 (29%) in optB88-vdW and 0.29 (25%) in RPBE. In rev-vdW-DF2, all of them were too strong. RPBE's error is mostly that of NH₃ and two alkanes, which it binds too weakly or not at all. In rev-vdW-DF2, 7 differences between them of over 0.2 eV (0.61 on average) were 25% off, and 100% had the right sign. So rev-vdW-DF2 missed our pass mark (0.2 eV and 25%, with differences under 50% off and 85% right in sign). Trends between faces are barely tested. No measured case had a halogen, a precursor or a large ligand, or was on Mo or a compound.", "In all 26 whole reactions that were checked against tabulated enthalpies (of metal halides, carbonyls and RuO₄), all four methods put the way from the gaseous precursor to the film too far uphill, by a mean 1.6 to 1.9 eV a molecule (47% to 57% of the mean size). Their spread doesn't show this error, and how it's shared among the steps is unknown.", "A random 75 early fragments were searched again, about three times as hard and from another seed. In rev-vdW-DF2 that found a state over 0.1 eV lower (3% of a mean formation energy) in 6 of them, by at most 0.8 eV. The larger ones among them had had about 50 to 65 starts on PET-MAD, where later ones have 112."], "first_starts_that_became_something_else_on_PET-MAD": {"Ta(NH3)Br3* + Br*": 60, "Ta(NH3)Br2* + 2 Br*": 15, "TaBr3* + NH3* + Br*": 2, "TaBr4* + NH3*": 1, "others": 1}, "formation_energy_eV": {"reaction": "Ta(solid) + 4 HBr(g) + NH3(g) → Ta(NH3)Br4* + 2 H2(g)", "rev-vdW-DF2": -8.47, "r²SCAN+rVV10": -9.21, "optB88-vdW": -8.88, "RPBE": -6.2, "range": "3.01 eV, 37% of their mean size (0.74 eV without RPBE)", "signs": "agree"}, "in_rev-vdW-DF2": {"bonded": "Ta to 1 N and 2 Ta; Br to 2 Ta; Br to 1 Ta (×2)", "bonds_to_the_slab_Å": {"Ta1–N(s)": [2.05], "Ta1–Ta(s)": [2.81, 2.99], "Br2–Ta(s)": [2.63, 3.08], "Br3–Ta(s)": [2.61], "Br4–Ta(s)": [2.68]}, "own_bonds_Å": {"Ta1–Br2": 2.9, "Ta1–Br3": 2.7, "Ta1–Br4": 2.93, "Ta1–Br5": 2.54, "Ta1–N6": 2.27, "N6–H7": 1.03, "N6–H8": 1.04, "N6–H9": 1.03}, "bader_charge_e": -0.43, "bader_charges_e": {"Ta1": 1.67, "Br2": -0.54, "Br3": -0.53, "Br4": -0.56, "Br5": -0.55, "N6": -1.12, "H7": 0.39, "H8": 0.43, "H9": 0.38}, "work_function_eV": {"clean": 4.28, "with_it": 4.66}, "d_band_centre_of_the_bonded_atoms_when_clean_eV": 0.83, "largest_move_of_a_slab_atom_Å": 0.12, "wavenumbers_cm-1": "35 43 50 55 67 87 92 95 101 126 139 152 163 174 175 206 224 277 380 687 729 1252 1566 1582 3179 3357 3418", "poses_and_their_eV_above_it_on_the_structures_mesh": [["Ta to 1 N and 2 Ta; Br to 2 Ta; Br to 1 Ta (×2)", 0.0], ["Ta to 1 N and 3 Ta; Br to 1 Ta (×3)", 0.14]], "structure_Å": "Ta1 0.00 0.00 1.64; Br2 2.39 1.64 1.58; Br3 -2.62 0.50 2.05; Br4 2.28 -1.81 1.95; Br5 0.29 0.61 4.09; N6 -0.77 -2.01 2.37; H7 -0.43 -2.17 3.32; H8 -0.47 -2.80 1.77; H9 -1.79 -2.02 2.39; Ta(s) 1.17 0.29 -0.90; Ta(s) -2.06 0.34 -0.50; N(s) -0.35 1.34 0.12; Ta(s) 3.36 2.92 -0.51; Ta(s) 3.33 -2.24 -0.48"}, "doubts": ["Some of these results are doubtful; see the notes after them."], "notes_on_the_results": {"doubts": ["In DFT 1 of its 3 starts didn't stay whole, and the lowest of those became Ta(NH3)Br3* + Br*, so this minimum may be a high and short-lived one, whose energy is no guide to how strongly the face binds it."]}, "run_times": ["a search for a fragment's poses with the learned potential PET-MAD (105 atoms): 700 s on 16 vCPUs (AMD EPYC).", "relaxations with a learned potential, and not DFT (105 atoms): 43 s on one shared H100.", "rev-vdW-DF2 relaxation of a slab, 4 runs (96 to 105 atoms): 72 to 384 s each on 16 vCPUs (AMD EPYC).", "rev-vdW-DF2 single point on a slab, with a search for lower electronic states, 3 runs (96 to 105 atoms): 88 to 674 s each on 16 vCPUs (AMD EPYC, Intel Xeon).", "r²SCAN+rVV10 single point on a slab, with a search for lower electronic states, 2 runs (96 to 105 atoms): 280 to 577 s each on 16 vCPUs (AMD EPYC, Intel Xeon).", "optB88-vdW single point on a slab, with a search for lower electronic states, 2 runs (96 to 105 atoms): 98 to 127 s each on 16 vCPUs (AMD EPYC, Intel Xeon).", "RPBE single point on a slab, with a search for lower electronic states, 2 runs (96 to 105 atoms): 103 to 225 s each on 16 vCPUs (Intel Xeon).", "rev-vdW-DF2 force constants of an adsorbate by finite differences in the DFT code, 2 runs (105 atoms): 783 to 2,414 s each on 16 vCPUs (AMD EPYC, Intel Xeon)."]}